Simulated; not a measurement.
{"formula": "Am3SbTe2", "space_group": "Immm", "property": "relaxed structure and formation energy", "method": {"name": "r²SCAN+rVV10", "program": "dft", "known_error": "On compounds of Pa to Cm in our tests, with or without rVV10, it missed over 50 measured formation enthalpies by 0.07 to 0.08 eV per atom and 147 volumes by 2.2% on average."}, "notes": ["DFT took every step of the relaxation. No distortion of lower symmetry was looked for, except any that an order of spins or orbitals brings, so the crystal may be unstable against one.", "The values with spin–orbit coupling rest on a further run, with no atom moved and the spins started along c. All the others leave it out. With Pa to Cm we haven't tested the coupling's effect on the formation energy against measurement, and it can differ much between functionals and between programs.", "The hull is built from a list of measured and predicted phases of these elements, in the same method. Most of those were relaxed by a learned potential and then loosely by DFT, which in a few left the potential's cell as it was.", "In our tests the cohesive energies of Th to Cm missed by up to 1 eV per atom.", "The density takes Am's mass number as 243.", "The states at the Fermi level are averaged over about 0.1 eV.", "A label such as Am1 counts that element's sites, in the structure's order.", "Our list of phases has no other structure of this formula, so none was compared.", "Nearly all the compounds of Am from which the hull is built are copies of like elements' compounds, so a missing competing phase is likelier than usual.", "A partly filled 5f shell has several states in r²SCAN, and a calculation can end in one that is up to 0.1 eV per atom above the lowest, with another gap and another ranking of the magnetic orders. In our tests, r²SCAN's volumes for metals with moments on americium ran from 4 to 15% too large. In our tests against measurement, r²SCAN bound trivalent americium too weakly, by about 0.8 eV for each Am atom, and tetravalent by 0.4. So it can make americium divalent where it really isn't.", "The moments on americium are the spins alone, without the orbital moment. In trivalent americium, the usual kind, the orbital moment cancels the spin, so americium may really have no moment.", "Americium has no stable isotope, so this crystal is radioactive.", "DFT can miss strong correlation in the 5f bands of americium, so the real states at the Fermi level may be quite different.", "r²SCAN+rVV10 can give a metal moments that are too large, or that the real one lacks, and can choose the wrong order."], "caution": "Some of these results are doubtful; see the notes after them.", "values": {"formation_energy_eV_per_atom": -1.5, "energy_above_hull_meV_per_atom": 0, "cohesive_energy_eV_per_atom": 4.11, "band_gap_eV": 0.0, "states_at_fermi_level_per_eV_per_atom": 0.67, "unenhanced_sommerfeld_coefficient_mJ_per_K2_per_mol_of_atoms": 1.58, "density_g_per_cm3": 9.4, "volume_Å3_per_atom": 32.57, "magnetic_order": "ferromagnetic", "kind_of_order_is_decided_in_this_method": true, "net_moment_μB_per_formula_unit": 20.0, "formation_energy_with_spin_orbit_eV_per_atom": -1.479, "band_gap_with_spin_orbit_eV": 0.0, "states_at_fermi_level_with_spin_orbit_per_eV_per_atom": 1.73, "dimensions_of_bonding": 3, "is_polar": false, "nearest_neighbours_Å": {"Am–Sb": 3.16, "Am–Te": 3.19}, "neighbours": {"Am1": "2 Sb at 3.19 Å and 4 Te at 3.21 Å", "Am2": "2 Sb at 3.16 Å and 4 Te (2 at 3.19 and 2 at 3.21 Å) [AmTe₄, with angles of 89 and 178°]", "Sb": "6 Am (4 at 3.16 and 2 at 3.19 Å) [octahedron]", "Te": "6 Am (2 at 3.19 and 4 at 3.21 Å) [TeAm₆ octahedron]"}, "lowest_mixture_of_other_formulas": [{"formula": "Am4SbTe3", "space_group": "I4/mmm", "share_of_atoms": 0.889, "formation_energy_eV_per_atom": -1.558, "structure_is_by_analogy": true}, {"formula": "Am4Sb3", "space_group": "I-43d", "share_of_atoms": 0.078, "formation_energy_eV_per_atom": -1.119, "structure_is_by_analogy": true}, {"formula": "AmSb2", "space_group": "Cmcm", "share_of_atoms": 0.033, "formation_energy_eV_per_atom": -0.791, "structure_is_by_analogy": true}], "energy_above_that_mixture_meV_per_atom": -2}, "structure": {"cell": {"a": 4.514, "b": 6.384, "c": 13.563}, "sites": [["Am", "2a", 0, 0, 0], ["Am", "4i", 0, 0, 0.3367], ["Sb", "2d", 0.5, 0, 0.5], ["Te", "4j", 0.5, 0, 0.1684]], "relaxed_in": "r²SCAN+rVV10", "before_relaxation": {"source": "a guess, made by putting other elements into another crystal's structure, with its cell estimated from like compounds, by learned potentials and a fit to DFT's volumes", "space_group": "Immm", "cell": {"a": 4.537, "b": 6.426, "c": 13.741}, "sites": [["Am", "2a", 0, 0, 0], ["Am", "4i", 0, 0, 0.3395], ["Sb", "2d", 0.5, 0, 0.5], ["Te", "4j", 0.5, 0, 0.1683]]}}, "notes_on_the_results": {"notes": ["Through its 4 Te, Am1 shares edges with 4 Am, and corners with 12 Am (Am–Te–Am 89 to 180°). Through its 4 Te, Am2 shares edges with 5 Am, and corners with 10 Am (Am–Te–Am 89 to 180°). That count leaves out Sb.", "The formation energy is relative to double hcp Am (antiferromagnetic in r²SCAN+rVV10, unlike the real metal), rhombohedral Sb and trigonal Te.", "The relaxed crystal is itself among the listed phases, one built by analogy with a form of Nd₃SbTe₂.", "Spin–orbit coupling's change in the states at the Fermi level is so large that it may come from a sharp peak in the density of states, and is then unreliable."]}, "run_times": {"relaxation_and_ground_state": ["r²SCAN+rVV10 single point, 7 runs (6 atoms, spin-polarised): from 41 s to 73 s (both of those: 160 k-points, light settings) on 4 vCPUs (Intel Xeon), summing to 6.4 min.", "r²SCAN+rVV10 single point, 11 runs (spin-polarised): from 12 s (12 atoms, 80 k-points, light settings) to 4.6 min (12 atoms, 288 k-points) on 16 vCPUs, summing to 13 min.", "r²SCAN+rVV10 relaxation, 2 runs (spin-polarised): 93 s (6 atoms, 192 k-points, 5 steps) and 1.8 min (12 atoms, 120 k-points, 4 steps) on 16 vCPUs.", "r²SCAN+rVV10 single point with band energies, 3 runs (6 atoms, 480 k-points, spin-polarised): from 20 s (bands at 31 k-points) to 73 s (bands at 220 k-points) on 16 vCPUs, summing to 2.3 min.", "r²SCAN+rVV10 single point with density of states (6 atoms, 135 k-points, 1,080-point k-mesh for the density of states, spin-polarised): 30 s on 16 vCPUs (Intel Xeon).", "r²SCAN+rVV10+SOC single point with density of states (6 atoms, 135 k-points, 1,080-point k-mesh for the density of states): 4.1 min on 16 vCPUs (Intel Xeon).", "Together these used 6.5 vCPU-hours."]}}